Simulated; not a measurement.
{"formula": "Li3NiCoMnO6", "space_group": "C2", "property": "the electronic and static permittivities, Born charges and optical vibrations at Γ", "method": {"name": "the dielectric response, starting from the crystal as relaxed in PBE+D3", "program": "our DFT code", "run_in": "PBE+D3", "as_run": ["Our DFT code calculated the response to a field and the vibrations at Γ by perturbation theory in PBE+D3, for the relaxed crystal, in its magnetic order and averaged over that order's domains."], "by_quantity": ["birefringence: PBE+D3, of the electrons alone, at long wavelengths; in size", "refractive index: PBE+D3, of the electrons alone, at long wavelengths"], "in_general": "Perturbation theory gives the electronic permittivity and, except in most magnets, the Born charges. Where it can't take the ground state's functional, another stands in. Harmonic vibrations give the ions' part. Against measurements, r²SCAN's electronic permittivity was typically 5% off (HSE06's 2%), at worst 31% high or 66% low, and the top frequency 3%. Across 120 crystals, r²SCAN's static permittivity was typically 4% off below 20, and 21% above. Our DFT code gives the electrons' response and force constants. A repeat uses VASP. Our own scripts take slopes where runs give only forces or Berry phases, impose symmetry and sum rules, find the modes, and apply Gonze and Lee's formulas.", "caveats": ["In our tests r²SCAN's ε∞ was 7% above measurement in GaAs, but 29% in Cu₂O, whose band edge has d states.", "The real crystal has Ni, Co and Mn mixed on one site. This is an ordered model of it."]}, "notes": ["Our DFT code calculated the response to a field and the vibrations at Γ by perturbation theory in PBE+D3, for the relaxed crystal, in its magnetic order and averaged over that order's domains."], "caution": "Some of these results are doubtful; see the notes after them.", "structure": {"cell": {"a": 4.943, "b": 8.585, "c": 4.974, "beta": 109.47}, "sites": [["Li", "2a", 0, 0, 0], ["Li", "2a", 0, 0.3294, 0], ["Li", "2a", 0, 0.6706, 0], ["Ni", "2b", 0, 0.1652, 0.5], ["Co", "2b", 0, 0.8327, 0.5], ["Mn", "2b", 0, 0.4997, 0.5], ["O", "4c", 0.2254, 0.6654, 0.7294], ["O", "4c", 0.2476, 0.4902, 0.2737], ["O", "4c", 0.2489, 0.3421, 0.725]], "relaxed_in": "PBE+D3", "starting_structure": "a calculated one from the Materials Project"}, "values": {"electronic_permittivity": 8.11, "static_permittivity": 19.0, "refractive_index": 2.848, "birefringence": 0.981, "lowest_optical_vibration_at_Γ_in_cm⁻¹": 180, "highest_vibration_at_Γ_without_the_longitudinal_shift_in_cm⁻¹": 579, "highest_vibration_at_Γ_with_the_longitudinal_shift_in_cm⁻¹": 630}, "notes_on_the_results": {"notes": ["Electronic permittivity ε∞, with the ions held: 9.83 along b, and from 4.66 to 9.85 in the plane of a and c, with a mean of 8.11. Well below the gap and above the vibrations, the mean gives a refractive index of 2.848, and the birefringence is 0.981. In PBE+D3, whose gaps are usually too narrow, the least direct gap is only 0.92 eV, so the index and the figures that follow from it may be too large. In our tests r²SCAN's ε∞ was 7% above measurement in GaAs, but 29% in Cu₂O, whose band edge has d states.", "Born charges in e, as means over directions, with their range over an element's sites: Li +1.33 to +1.34, Ni +1.64, Co +1.80, Mn +4.35, O −1.98 to −1.93.", "Static permittivity, with the ions free and the cell held: 21.6 along b, and from 13.0 to 22.5 in the plane of a and c, with a mean of 19.0. Of the 10.9 that the ions add to the mean, 1.66 comes from the vibration at 220 cm⁻¹ (kinetic energy 87% Li), 1.51 from that at 233 cm⁻¹ (91% Li) and 1.25 from that at 422 cm⁻¹ (49% O and 37% Li). The lowest vibration that adds 0.1 or more is at 180 cm⁻¹ (65% Ni, 12% O and 11% Mn), and adds 0.36. The polar vibrations' mean frequency, weighted by what each adds and taken over inverse squares, is 297 cm⁻¹.", "Optical vibrations at Γ, without the longitudinal shift, run from 180 to 579 cm⁻¹, and number 33. The lowest one's kinetic energy is 65% Ni, 12% O and 11% Mn, and the highest one's 100% O. With the field that a long polar wave brings, the highest frequency in any direction is 630 cm⁻¹, and that vibration's kinetic energy is 50% O and 39% Li."], "on_the_method": {"caveats": ["In PBE+D3, whose gaps are usually too narrow, the least direct gap is only 0.92 eV, so the index and the figures that follow from it may be too large."]}}, "run_times": {"this_calculation": ["Our DFT code, PBE+D3 DFPT Γ-point phonons, permittivity and Born charges with their ground state (24 atoms, 120 k-points, 240-point k-mesh for the field's response in a reduced basis, spin-polarised): 53 min on 16 vCPUs (AMD EPYC)."]}}